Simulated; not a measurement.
{"formula": "SrIrAl4", "space_group": "Pmma", "property": "plasma frequency and Fermi velocity", "method": {"name": "r²SCAN", "program": "The DFT code and BoltzTraP2 26.3.1", "known_error": "In our tests on 28 metals, its plasma frequencies missed the measured ones by 13% in the median and were mostly too high, most of all in the magnets Fe and FeSn, at 1.7 and 2.6 times the measured."}, "notes": ["BoltzTraP2 interpolated the bands from 1001 irreducible k-points. The sums over the Fermi surface are at 300 K, without spin–orbit coupling. The plasma frequency is Drude's, unscreened. All electrons are taken to have one mean free path λ, which isn't calculated. Correlations that make electrons heavier are left out."], "values": {"plasma_frequency_eV": 3.84, "rms_fermi_velocity_1e5_m_per_s": 6.2, "resistivity_times_mean_free_path_1e-16_ohm_m2": 22.0, "lowest_plasma_frequency_eV": 3.14, "highest_plasma_frequency_eV": 4.43, "resistivity_times_mean_free_path_along_best_axis_1e-16_ohm_m2": 17.3, "resistivity_times_mean_free_path_along_worst_axis_1e-16_ohm_m2": 30.9}, "structure": {"cell": {"a": 7.943, "b": 4.113, "c": 7.306}, "sites": [["Sr", "2e", 0.25, 0, 0.3912], ["Ir", "2e", 0.25, 0, 0.8217], ["Al", "2a", 0, 0, 0], ["Al", "2f", 0.25, 0.5, 0.0489], ["Al", "4j", 0.0695, 0.5, 0.7186]], "relaxed_in": "r²SCAN", "starting_structure": "a calculated one from the Alexandria database"}, "ground_state": {"method": "r²SCAN", "program": "dft", "energy_above_hull_meV_per_atom": 13, "magnetic_order": "none"}, "notes_on_the_results": {"notes": ["The plasma frequency is 4.43 eV along b, 3.84 along a and 3.14 along c, with a root mean square of 3.84. On their own k-mesh, these sums have 0.29 states per eV and atom at the Fermi level.", "The resistivity times λ is 17.3 × 10⁻¹⁶ Ω m² along b, 21.5 along a and 30.9 along c, with a harmonic mean of 22.0."]}, "run_times": {"this_property": ["r²SCAN single point with band energies, 7 runs (12 atoms, 192 k-points): from 9 s (bands at 69 k-points) to 18 s (bands at 1,001 k-points) on 16 vCPUs (AMD EPYC), summing to 84 s.", "BoltzTraP2, band interpolation and Boltzmann transport, 4 runs (12 atoms, 4 bands): from 4 s (69 irreducible k-points) to 7 s (1,001 irreducible k-points) on 4 vCPUs (AMD EPYC), summing to 20 s.", "Together these used 24 vCPU-minutes."]}}